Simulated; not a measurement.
{"formula": "LiEuAsS3", "space_group": "P2_1/c", "property": "optical response and colour of a metal", "method": {"name": "r²SCAN", "program": "dft", "known_error": "In our tests on 21 metals, its reflectance near 633 nm missed the measured one by 4 percentage points in the median, but by 19 to 28 in copper, TiN and AuAl₂, and in an earlier test by 38 in VN."}, "notes": ["The spectrum is that of independent particles, without local fields or spin–orbit coupling. The free electrons' damping isn't calculated, but taken as 0.1 eV. The transitions between bands are smeared by 0.1 eV, and their lifetimes, which would smooth peaks and dips, are left out.", "A reflectance is a flat surface's at normal incidence, and the colour is that of its mirror reflection in daylight. They and ε are means over polarisations. The film is free-standing and has that mean ε, and the sunlight is AM1.5G. The sphere is far smaller than the wavelength, and a value for a range is a mean over photon energy.", "These are the figures of the magnetic order that is given, and can change much with that order. The plasma energy and colour can be far off if the moments are false. r²SCAN misplaces the f levels of Eu, so the transitions from or to them are unreliable.", "The remaining notes are on the crystal's structure and ground state.", "r²SCAN can make the volume of a compound of divalent Eu 5% too small.", "r²SCAN can choose the wrong magnetic order in a metal."], "caution": "The crystal's structure or ground state is in some doubt; see the notes after the results.", "values": {"unscreened_plasma_energy_of_free_electrons_eV": null, "polarisation_of_plasmon_and_onset": "none, as they are those of the mean ε", "lowest_plasmon_eV": null, "interband_onset_eV": null, "reflectance_percent": {"450 nm": 26, "550 nm": 21, "633 nm": 20, "650 nm": 20}, "permittivity_at_633_nm": {"ε1": 6.9, "ε2": 1.1}, "interband_ε2": {"0.5 eV": 5.7, "0.75 eV": 4.6, "1 eV": 3.4, "1.25 eV": 2.1, "1.5 eV": 1.6, "2 eV": 1.2, "3 eV": 3.4, "5 eV": 6.2}, "colour_CIELAB": {"L*": 53, "a*": 0, "b*": -7, "C*": 7}, "sunlight_absorbed_by_an_opaque_piece_percent": 78, "daylight_through_a_10_nm_film_percent": 81, "width_of_hyperbolic_range_eV": 0.0, "absorption_of_a_small_sphere_in_water_um2_per_um3": {"400 to 700 nm": 3.1, "700 to 1350 nm": 3.1}, "mean_interband_ε2_from_800_to_2500_nm": 3.3}, "structure": {"cell": {"a": 5.705, "b": 13.14, "c": 7.166, "beta": 104.78}, "sites": [["Li", "4e", 0.2113, 0.2069, 0.4304], ["Eu", "4e", 0.1718, 0.5803, 0.7657], ["As", "4e", 0.3766, 0.5966, 0.3346], ["S", "4e", 0.2149, 0.1275, 0.116], ["S", "4e", 0.2428, 0.7148, 0.106], ["S", "4e", 0.3019, 0.045, 0.6433]], "relaxed_in": "r²SCAN", "starting_structure": "a measured one from the Crystallography Open Database"}, "ground_state": {"method": "r²SCAN", "program": "dft", "energy_above_hull_meV_per_atom": 25, "magnetic_order": "ferromagnetic", "kind_of_order_is_decided_in_this_method": false}, "notes_on_the_results": {"notes": ["In this method it is a semimetal, whose few free carriers depend on how the Fermi level is smeared. Their plasma energy comes out about 0.3 eV (0.5 nearly perpendicular to the bc plane, 0.3 along b and 0.2 at 6° from c), which is too rough to count as a value, and the plasmon gets none either.", "Up to 8 eV, the mean ε₂ of the transitions between bands has a local peak of 8.4 at 5.9 eV. It is already over 1 at 0.3 eV, the lowest energy that is looked at, so no onset is given. But it falls under 1 higher up. Counting only energies below 5 eV, it stays there longest from 2.15 eV, and that stretch ends at 2.41 eV.", "At 633 nm, depending on the polarisation, the reflectance runs from 18 to 22%, a contrast of 4 points.", "Between 0.5 and 5 eV, a small sphere of it in water absorbs with its most prominent peak at 0.97 eV, where its cross-section for each volume is 4.2 μm² per μm³ and ε is 4.5 + 4.4i for the polarisation that absorbs most. By 5 eV that cross-section has risen further, to 26. The sphere's plasmon needs ε₁ near −3.5 and a small ε₂.", "From 7.11 eV to 8 eV, the highest that is looked at, ε₁ is negative for one polarisation and positive for another. But to count as hyperbolic it has to be larger in size than ε₂ in both, and no such range is 0.05 eV wide. Within that stretch it comes nearest at 7.43 eV, where ε is −0.79 + 7.0i along b and 0.76 + 6.9i at 20° from c.", "The remaining notes are on the crystal's structure and ground state.", "The magnetic order is undecided, since the lowest states are too close to rank with confidence.", "r²SCAN puts europium's filled 4f states too high, which often closes a gap, and then makes its magnetic order unreliable. In that functional the crystal's electrons nearly fill whole bands, so the real one may well be a semiconductor."]}, "run_times": {"this_property": ["r²SCAN single point with independent-particle optics (24 atoms, 192 k-points, 195 empty bands, spin-polarised): 3.7 h on 16 vCPUs (AMD EPYC)."]}}